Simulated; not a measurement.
{"formula": "LaIn2Bi2", "space_group": "Cmcm", "property": "optical response and colour of a metal", "method": {"name": "r²SCAN+rVV10", "program": "dft", "known_error": "In our tests on 21 metals, its reflectance near 633 nm missed the measured one by 4 percentage points in the median, but by 19 to 28 in copper, TiN and AuAl₂, and in an earlier test by 38 in VN."}, "notes": ["The spectrum is that of independent particles, without local fields or spin–orbit coupling. The free electrons' damping isn't calculated, but taken as 0.1 eV. The transitions between bands are smeared by 0.1 eV, and their lifetimes, which would smooth peaks and dips, are left out.", "A reflectance is a flat surface's at normal incidence, and the colour is that of its mirror reflection in daylight. They and ε are means over polarisations. The film is free-standing and has that mean ε, and the sunlight is AM1.5G. The sphere is far smaller than the wavelength, and a value for a range is a mean over photon energy.", "r²SCAN+rVV10 misplaces the f levels of La, so the transitions from or to them are unreliable.", "The lowest plasmon is taken as the first energy at which ε₁ rises through zero with an ε₂ under 2, or under 5 if that zero is sharp. The strongest peak of energy loss can lie far higher. Over 8 eV ε₁ often grazes zero, so the plasmon can be many eV wide, and another zero could have counted. Its energy hasn't been tested against measurement."], "values": {"unscreened_plasma_energy_of_free_electrons_eV": 4.31, "least_unscreened_plasma_energy_over_polarisations_eV": 2.2, "polarisation_of_plasmon_and_onset": "along c", "lowest_plasmon_eV": 12.29, "interband_onset_eV": null, "reflectance_percent": {"450 nm": 66, "550 nm": 68, "633 nm": 69, "650 nm": 71}, "permittivity_at_633_nm": {"ε1": -12, "ε2": 27}, "interband_ε2": {"0.5 eV": 114, "0.75 eV": 59, "1 eV": 47, "1.25 eV": 39, "1.5 eV": 39, "2 eV": 27, "3 eV": 14, "5 eV": 5.0}, "plasmonic_quality_−ε1/ε2_at_633_nm": 0.45, "colour_CIELAB": {"L*": 86, "a*": 0, "b*": 2, "C*": 2}, "sunlight_absorbed_by_an_opaque_piece_percent": 29, "daylight_through_a_10_nm_film_percent": 15, "width_of_hyperbolic_range_eV": 0.0, "absorption_of_a_small_sphere_in_water_um2_per_um3": {"400 to 700 nm": 12, "700 to 1350 nm": 2.9}, "mean_interband_ε2_from_800_to_2500_nm": 53}, "structure": {"cell": {"a": 4.678, "b": 27.748, "c": 4.55}, "sites": [["La", "4c", 0, 0.1559, 0.25], ["In", "4c", 0, 0.5442, 0.25], ["In", "4c", 0, 0.957, 0.25], ["Bi", "4c", 0, 0.3679, 0.25], ["Bi", "4c", 0, 0.7498, 0.25]], "relaxed_in": "r²SCAN+rVV10", "starting_structure": "a calculated one from the Alexandria database"}, "ground_state": {"method": "r²SCAN+rVV10", "program": "dft", "energy_above_hull_meV_per_atom": 23, "magnetic_order": "none"}, "notes_on_the_results": {"notes": ["The free electrons' plasma energy is 4.31 eV (4.7 along a, 2.2 along b and 5.4 along c). The plasmon is given for light polarised along c, where the crystal conducts best. With the transitions between bands, the lowest plasmon lies at 12.29 eV, where that polarisation's ε₁ rises through zero and ε₂, with the free electrons' part, is 0.50.", "For light polarised along c, the ε₂ of the transitions between bands is already over 1 at 0.3 eV, the lowest energy that is looked at, so no onset is given. A clear window, in which it stays under 1 just above the plasmon, is looked for only where the plasmon lies under 5 eV.", "At 633 nm, depending on the polarisation, it reflects 72% along a, 69% along b and 67% along c, a contrast of 4 points by the unrounded values.", "The absorption of a small sphere of it in water has no strong, clear peak between 0.5 and 5 eV, but rises to 91 μm² per μm³ by 5 eV. The sphere's plasmon needs ε₁ near −3.5 and a small ε₂.", "From 0.3 eV, the lowest energy that is looked at, to 1.72 eV, ε₁ is negative for one polarisation and positive for another. But to count as hyperbolic it has to be larger in size than ε₂ in both, and no such range is 0.05 eV wide. Within that stretch it comes nearest at 0.84 eV, where ε is −47 + 74i along a, 33 + 41i along b and −57 + 63i along c."]}, "run_times": {"this_property": ["r²SCAN+rVV10 single point with independent-particle optics (10 atoms, 196 k-points, 172 bands, k·p interpolation between the k-points): 3.8 min on 4 vCPUs (AMD EPYC)."]}}